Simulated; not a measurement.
{"formula": "CaFe3Si2", "space_group": "P6/mmm", "property": "electric field gradients and quadrupole couplings", "method": {"name": "r²SCAN", "program": "dft", "known_error": "In our tests on 74 crystals, none a known magnet or with a U, 83 quadrupole couplings lay typically 10% from the measured ones, but small ones can be far off, and in four salts with nearly degenerate d orbitals Fe's Mössbauer splittings were mostly 1.6 to 3 times too large."}, "notes": ["The gradients are for atoms at rest. Vzz is the tensor's principal value of largest size. A coupling is the size of eQVzz/h, for the isotope's tabulated quadrupole moment Q (Stone, IAEA, INDC(NDS)-0833, 2021).", "The gradients are those of the magnetic state, whose order, uneven filling of the orbitals or slight distortion can give a site a gradient or an asymmetry that the structure's symmetry forbids. Where it makes a site's atoms differ, the largest is given. An NQR line leaves out the hyperfine field of that order, which would split it.", "The remaining notes are on the crystal's structure and ground state.", "r²SCAN puts the magnetic metals Cr, Fe and Co too low in energy beside many of their compounds, so one that has been made can seem unstable, most of all where that element is among its competing phases.", "r²SCAN can give a metal moments that are too large, or that the real one lacks, and can choose the wrong order."], "caution": "Some of these results are doubtful; see the notes after them.", "values": {"sites": {"Ca": {"Vzz_1e21_V_per_m2": 0.81, "asymmetry": 0.0, "Vzz_axis": "along c", "isotope": "43Ca", "quadrupole_coupling_size_MHz": 0.804, "highest_NQR_line_MHz": 0.172}, "Fe": {"Vzz_1e21_V_per_m2": -3.19, "asymmetry": 0.87}, "Si": {"Vzz_1e21_V_per_m2": -4.72, "asymmetry": 0.0}}}, "structure": {"cell": {"a": 5.15, "c": 3.812}, "sites": [["Ca", "1a", 0, 0, 0], ["Fe", "3g", 0.5, 0, 0.5], ["Si", "2c", "1/3", "2/3", 0]], "relaxed_in": "r²SCAN", "starting_structure": "a calculated one from the Alexandria database"}, "ground_state": {"method": "r²SCAN", "program": "dft", "energy_above_hull_meV_per_atom": 96, "magnetic_order": "antiferromagnetic"}, "notes_on_the_results": {"notes": ["At Fe and Si, a coarser mesh of k-points may change the gradient by up to a quarter, or by 0.04 × 10²¹ V/m² where it is small.", "Where the asymmetry is near 1, Vzz's sign and axis say little.", "The remaining notes are on the crystal's structure and ground state.", "Another structure of this formula, one from Alexandria in space group P6_3/mmc, lies 80 meV per atom below the crystal."]}, "run_times": {"this_property": ["r²SCAN single point with electric field gradients, 2 runs (12 atoms, spin-polarised): 23 s (700 k-points) and 30 s (1,323 k-points) on 16 vCPUs (Intel Xeon)."]}}